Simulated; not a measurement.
{"material": "amorphous Nb₄₀Ti₃₈La₂₂ oxide", "family": "optical oxide films and glasses", "design": {"base": "Ti", "second": "La", "second_percent": 22, "third": "Nb", "third_percent": 40, "fourth": null, "fourth_percent": 0}, "nominal_atomic_percent": {"La": 7.12, "Nb": 12.94, "O": 67.64, "Ti": 12.3}, "method": "One cell of this glass, which learned potentials quenched from the melt and DFT then relaxed. One cell's values scatter about the glass's. Springs kept the hot anions from pairing. So fast a quench leaves more disorder than a real glass has, and the composition may really crystallise or unmix. VASP then calculated the cells in r²SCAN+rVV10 at one k-point, without spin. A cell counts as relaxed if no force is over 0.15 eV/Å. A learned potential proposes how the ions follow a strain or a field, and directions in which it slides are pinned. That can leave one cell's modulus a fifth too high. The moduli are Voigt's averages, an upper bound. Neighbours are counted within 1.32 times the cation's usual distance to its three nearest anions, and their means are over the cations. The mean bond length averages each kind of bond's median. The formation energy is from the elements' crystals and molecules, whose runs had their own cutoff and k-meshes, with no correction. The electrons' responses are plain r²SCAN's. The spectrum is of independent electrons on a finer mesh, with the empty bands raised by HSE06's shift. Tauc's line is fitted where α is 30,000 to 200,000 per cm, and no gap is given where it ends well below the cells' lowest transitions. The index is at 633 nm, from ε∞ in a finite field, with that spectrum's dispersion.", "check_against_measurements": {"summary": "Against measurements on dense films and bulk glasses of oxides and oxynitrides, this method's mean error, and its root-mean-square error in a change, were: density 1% low and 5% (45 cases); Young's modulus 18% low and 21% (29 cases); index 1% high and 3% (34 cases); dielectric constant κ 3% low and 37% (76 cases); Tauc gap 13% low and 23% (31 cases, and 1 with no value). Over amorphous materials of all sorts, they were 1% high and 2% for 50 bond lengths, and 1% high and 13% for 53 coordination numbers. No formation energy or thermal conductivity was compared.", "properties": {"density": {"bar": "met", "least_change_taken_as_resolved": "12%"}, "Young's modulus": {"bar": "missed, with an error in a change of 21% (23% among films), against a bar of 11% and 64% for predicting no change", "least_change_taken_as_resolved": "26%"}, "refractive index": {"bar": "missed, with an error in a change of 4.1% among films, against a bar of 3.5% and 19% for predicting no change", "least_change_taken_as_resolved": "7%"}, "dielectric constant κ": {"bar": "missed, with an error in a change of 37% (45% among films), against a bar of 15% and 90% for predicting no change", "least_change_taken_as_resolved": "57%"}, "Tauc gap": {"bar": "missed, with an error in a change of 23%, against a bar of 9% and 39% for predicting no change", "least_change_taken_as_resolved": "26%"}, "mean bond length": {"bar": "missed, with an error in a change of 2.7% among films, against a bar of 2% and 22% for predicting no change", "least_change_taken_as_resolved": "4%"}, "mean coordination number": {"bar": "missed, with an error in a change of 13% (15% among films), against a bar of 10% and 69% for predicting no change", "least_change_taken_as_resolved": "17%"}}}, "atoms_in_the_cell": {"La": 7, "Nb": 13, "O": 69, "Ti": 13}, "density_g_per_cm3": 4.883, "youngs_modulus_gpa": 99.199, "mean_coordination": 6.273, "mean_bond_length_angstrom": 2.141, "formation_energy_ev_per_atom": -3.253, "static_dielectric_constant": 25.413, "refractive_index": 2.234, "tauc_gap_ev": 4.282, "bulk_modulus_gpa": 90.632, "shear_modulus_gpa": 37.644, "electronic_dielectric_constant": 4.755, "hse06_gap_between_levels_at_gamma_ev": 4.39, "failures": [], "structure_from_the_learned_potential": {"cubic_cell_side_angstrom": 11.006, "positions_angstrom": {"La": [[0.075, 10.984, 6.492], [8.95, 9.06, 10.121], [2.33, 7.299, 0.951], [9.457, 9.089, 3.191], [0.311, 5.649, 4.284], [4.158, 10.875, 5.385], [6.05, 3.971, 8.667]], "Nb": [[5.332, 8.063, 3.375], [0.459, 2.814, 8.977], [9.332, 5.035, 9.28], [6.826, 0.228, 2.681], [4.988, 4.851, 1.954], [8.566, 5.848, 1.237], [3.385, 3.548, 10.456], [0.026, 3.995, 1.143], [3.229, 0.374, 1.331], [9.566, 8.033, 7.015], [2.262, 2.852, 6.369], [3.331, 0.654, 8.704], [8.662, 3.537, 6.368]], "O": [[10.093, 3.151, 10.471], [9.349, 4.184, 1.949], [0.289, 4.786, 8.583], [6.802, 5.503, 2.024], [3.318, 4.891, 0.888], [2.646, 6.378, 4.603], [6.508, 9.57, 9.91], [7.216, 2.085, 10.102], [5.082, 8.497, 7.799], [9.115, 6.335, 3.23], [4.844, 3.893, 3.524], [5.297, 0.13, 0.881], [3.94, 4.768, 9.24], [3.007, 0.642, 3.218], [4.963, 0.152, 8.055], [4.357, 6.585, 2.308], [0.307, 6.929, 6.623], [3.177, 6.882, 7.227], [9.535, 6.785, 8.763], [3.37, 9.618, 0.594], [1.848, 7.089, 9.293], [8.368, 0.15, 8.572], [3.189, 8.672, 2.871], [9.047, 1.682, 5.961], [6.562, 10.473, 6.266], [10.941, 0.147, 4.019], [10.492, 9.261, 8.064], [1.22, 0.205, 1.588], [0.616, 7.9, 3.526], [5.875, 8.373, 1.489], [7.42, 4.3, 4.947], [3.845, 2.181, 1.072], [7.896, 8.558, 7.838], [6.839, 1.967, 1.853], [4.267, 8.298, 5.116], [2.856, 9.779, 8.791], [5.489, 3.854, 0.252], [0.495, 2.411, 7.078], [9.714, 9.186, 5.562], [1.582, 2.404, 4.713], [4.295, 7.688, 10.318], [7.224, 8.088, 3.756], [10.191, 5.638, 0.038], [0.45, 2.593, 2.284], [0.949, 5.403, 1.974], [6.726, 2.568, 6.679], [8.118, 0.063, 4.059], [1.983, 9.762, 5.387], [5.01, 4.805, 6.343], [0.124, 0.938, 9.139], [7.891, 10.224, 1.648], [5.454, 10.083, 3.461], [9.656, 0.303, 10.982], [8.568, 6.706, 5.796], [6.062, 1.529, 4.448], [8.78, 7.673, 1.049], [7.793, 5.166, 10.439], [1.452, 3.484, 10.699], [10.109, 4.266, 5.635], [8.005, 4.858, 7.748], [5.673, 6.404, 4.5], [4.09, 2.407, 5.938], [4.578, 2.092, 9.661], [2.448, 2.69, 8.601], [0.341, 9.215, 10.919], [2.372, 0.715, 10.485], [2.466, 0.757, 7.015], [9.359, 2.974, 8.314], [2.038, 4.679, 6.532]], "Ti": [[1.107, 1.192, 3.303], [1.435, 6.126, 7.77], [7.653, 6.246, 4.398], [5.597, 3.41, 5.256], [6.385, 9.657, 8.004], [3.456, 8.06, 8.736], [7.362, 0.912, 5.604], [8.9, 1.407, 9.617], [5.188, 9.19, 0.137], [2.23, 8.334, 4.324], [5.861, 1.962, 0.33], [4.105, 6.399, 5.664], [0.496, 10.934, 10.871]]}}, "structure_relaxed_by_dft": {"cubic_cell_side_angstrom": 10.993, "positions_angstrom": {"La": [[0.067, 10.963, 6.516], [8.943, 9.059, 10.118], [2.283, 7.316, 0.936], [9.457, 9.057, 3.191], [0.366, 5.593, 4.252], [4.159, 10.847, 5.394], [6.037, 3.98, 8.632]], "Nb": [[5.317, 8.049, 3.363], [0.45, 2.796, 8.942], [9.324, 5.012, 9.286], [6.83, 0.228, 2.67], [4.965, 4.847, 1.939], [8.549, 5.821, 1.25], [3.371, 3.545, 10.422], [0.034, 3.976, 1.122], [3.254, 0.397, 1.354], [9.556, 7.99, 7.015], [2.267, 2.846, 6.331], [3.309, 0.668, 8.694], [8.643, 3.526, 6.351]], "O": [[10.064, 3.128, 10.455], [9.339, 4.184, 1.966], [0.283, 4.767, 8.571], [6.772, 5.52, 2.014], [3.305, 4.889, 0.871], [2.657, 6.364, 4.611], [6.51, 9.582, 9.902], [7.203, 2.104, 10.081], [5.076, 8.472, 7.797], [9.11, 6.313, 3.254], [4.831, 3.888, 3.524], [5.305, 0.157, 0.893], [3.912, 4.786, 9.223], [2.997, 0.647, 3.235], [4.929, 0.139, 8.043], [4.344, 6.589, 2.285], [0.291, 6.894, 6.62], [3.134, 6.91, 7.21], [9.515, 6.772, 8.779], [3.377, 9.636, 0.593], [1.847, 7.061, 9.312], [8.351, 0.165, 8.542], [3.197, 8.685, 2.87], [9.052, 1.666, 5.969], [6.546, 10.454, 6.264], [10.926, 0.16, 4.044], [10.47, 9.238, 8.073], [1.225, 0.208, 1.594], [0.638, 7.869, 3.486], [5.871, 8.38, 1.485], [7.386, 4.291, 4.929], [3.863, 2.208, 1.096], [7.883, 8.543, 7.851], [6.842, 1.979, 1.86], [4.274, 8.294, 5.107], [2.817, 9.77, 8.778], [5.483, 3.873, 0.234], [0.486, 2.421, 7.041], [9.717, 9.136, 5.56], [1.589, 2.481, 4.652], [4.28, 7.702, 10.314], [7.215, 8.075, 3.735], [10.195, 5.608, 0.043], [0.414, 2.57, 2.263], [0.972, 5.373, 1.953], [6.734, 2.567, 6.665], [8.102, 0.034, 4.07], [1.971, 9.729, 5.394], [4.998, 4.801, 6.345], [0.184, 0.914, 9.118], [7.906, 10.223, 1.63], [5.449, 10.08, 3.447], [9.666, 0.306, 10.943], [8.478, 6.708, 5.841], [6.066, 1.53, 4.443], [8.803, 7.644, 1.051], [7.786, 5.153, 10.443], [1.434, 3.465, 10.677], [10.072, 4.279, 5.605], [8.017, 4.832, 7.736], [5.647, 6.389, 4.475], [4.097, 2.404, 5.941], [4.573, 2.099, 9.641], [2.448, 2.686, 8.576], [0.356, 9.195, 10.946], [2.398, 0.746, 10.499], [2.449, 0.772, 6.982], [9.356, 2.947, 8.303], [2.047, 4.67, 6.551]], "Ti": [[1.097, 1.193, 3.301], [1.432, 6.107, 7.777], [7.636, 6.245, 4.396], [5.596, 3.394, 5.207], [6.389, 9.635, 7.999], [3.438, 8.059, 8.724], [7.369, 0.897, 5.603], [8.872, 1.425, 9.6], [5.183, 9.196, 0.132], [2.234, 8.315, 4.319], [5.86, 1.99, 0.346], [4.122, 6.385, 5.684], [0.512, 10.919, 10.868]]}}, "run_times": ["melt and quench on the learned potential PET-MAD-S 1.6 (with VASP's single points, to correct its pressure), 6 runs (99 to 102 atoms): 5,190 to 16,256 s each on 4 vCPUs (AMD EPYC, Intel Xeon).", "r²SCAN+rVV10 relaxation in VASP, 6 runs (99 to 102 atoms): 669 to 2,518 s each on 16 vCPUs (AMD EPYC, Intel Xeon).", "r²SCAN response to a field in VASP, 4 runs (99 to 102 atoms): 2,612 to 5,583 s each on 16 vCPUs (AMD EPYC, Intel Xeon).", "r²SCAN+rVV10 force constants in VASP, 4 runs (99 to 102 atoms): 888 to 1,447 s each on 16 vCPUs (AMD EPYC, Intel Xeon).", "r²SCAN+rVV10 elastic constants in VASP, 6 runs (99 to 102 atoms): 1,276 to 2,136 s each on 16 vCPUs (AMD EPYC, Intel Xeon).", "HSE06 levels in VASP, 4 runs (99 to 102 atoms): 351 to 512 s each on 16 vCPUs (AMD EPYC, Intel Xeon).", "r²SCAN optical spectrum in VASP, 4 runs (99 to 102 atoms): 1,102 to 1,541 s each on 16 vCPUs (AMD EPYC, Intel Xeon).", "r²SCAN response to a field in VASP (again, by damped steps, as the Born charges had missed their sum rule), 2 runs (99 to 102 atoms): 5,124 to 5,906 s each on 16 vCPUs (AMD EPYC)."]}